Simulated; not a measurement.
{"formula": "Cs2CoNbS4", "space_group": "P-1", "property": "Bader charges", "method": {"name": "r²SCAN+rVV10, with Bader's analysis of the density", "program": "our DFT code", "known_error": "In our tests on over 100 crystals, our DFT code's and VASP's mean charges of an element differed by 0.01 e in the median, and by about 0.3 e at most, in perchlorates, where our DFT code's match a calculation with all the electrons."}, "notes": ["A Bader charge is not an oxidation state: in a salt it's usually smaller, and in an alloy it also counts how the atoms share the space.", "Our own script averages the atoms' charges, and gives any maximum of the density on a bond between two like atoms of a non-metal or metalloid to those atoms.", "The remaining notes are on the crystal's structure and ground state.", "Without a U, the gap in r²SCAN+rVV10 of a compound with moments on an open d shell can be several times too narrow.", "r²SCAN+rVV10 can choose the wrong magnetic order, or give one to a crystal that really has none."], "caution": "The crystal's structure or ground state is in some doubt; see the notes after the results.", "structure": {"cell": {"a": 7.501, "b": 10.899, "c": 12.653, "alpha": 99.61, "beta": 94.67, "gamma": 107.91}, "sites": [["Cs", "2i", 0.0204, 0.2707, 0.1035], ["Cs", "2i", 0.1457, 0.8998, 0.6031], ["Cs", "2i", 0.3437, 0.5949, 0.3959], ["Cs", "2i", 0.4693, 0.2198, 0.897], ["Co", "2i", 0.1956, 0.4414, 0.7663], ["Co", "2i", 0.3205, 0.0639, 0.2663], ["Nb", "2i", 0.064, 0.8108, 0.2498], ["Nb", "2i", 0.4392, 0.688, 0.7496], ["S", "2i", 0.0342, 0.964, 0.1519], ["S", "2i", 0.0508, 0.6161, 0.1397], ["S", "2i", 0.1455, 0.5788, 0.6526], ["S", "2i", 0.1837, 0.2471, 0.6535], ["S", "2i", 0.3312, 0.2615, 0.3616], ["S", "2i", 0.3511, 0.9118, 0.36], ["S", "2i", 0.4516, 0.8882, 0.8473], ["S", "2i", 0.4869, 0.5482, 0.8593]], "relaxed_in": "r²SCAN+rVV10", "starting_structure": "a calculated one from the Alexandria database"}, "values": {"mean_charges_e": {"Cs": 0.82, "Co": 0.65, "Nb": 1.78, "S": -1.02}, "mean_basin_volumes_Å3": {"Cs": 38.3, "Co": 13.4, "Nb": 14.3, "S": 33.9}}, "ground_state": {"method": "r²SCAN+rVV10", "program": "our DFT code", "energy_above_hull_meV_per_atom": 0, "magnetic_order": "ferromagnetic", "kind_of_order_is_decided_in_this_method": false}, "notes_on_the_results": {"notes": ["The remaining notes are on the crystal's structure and ground state.", "The crystal's relaxation began in space group Fddd with 16 atoms in the primitive cell, and didn't keep that symmetry.", "The magnetic order is undecided, since the lowest states are too close to rank with confidence."]}, "run_times": {"this_property": ["Our DFT code, r²SCAN+rVV10 single point with Bader charges (32 atoms, 60 k-points, spin-polarised): 5.8 min on 16 vCPUs (Intel Xeon)."]}}